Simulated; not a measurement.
{"formula": "La6IrIn2", "space_group": "P-62m", "property": "electric field gradients and quadrupole couplings", "method": {"name": "r²SCAN", "program": "dft", "known_error": "These runs use the DFT code's usual PAW data, as the ground state did."}, "notes": ["The gradients are for atoms at rest. Vzz is the tensor's principal value of largest size. A coupling is the size of eQVzz/h, for the isotope's tabulated quadrupole moment Q (Stone, IAEA, INDC(NDS)-0833, 2021). A site's number counts its element's sites in the structure's order.", "Spin–orbit coupling is left out, which can move the gradients at and beside Ir and In. In our tests it moved some heavy elements' by next to nothing, and Bi's in Bi₂Se₃ by over half."], "caution": "Some of these results are doubtful; see the notes after them.", "structure": {"cell": {"a": 9.153, "c": 3.985}, "sites": [["La", "3f", 0.4011, 0, 0], ["La", "3g", 0.7651, 0, 0.5], ["Ir", "1a", 0, 0, 0], ["In", "2d", "1/3", "2/3", 0.5]], "relaxed_in": "r²SCAN", "starting_structure": "a calculated one from the Alexandria database"}, "values": {"sites": {"La1": {"Vzz_1e21_V_per_m2": 10.4, "asymmetry": 0.1, "isotope": "139La", "quadrupole_coupling_size_MHz": 52.0, "highest_NQR_line_MHz": 11.1}, "La2": {"Vzz_1e21_V_per_m2": -6.82, "asymmetry": 0.55, "isotope": "139La", "quadrupole_coupling_size_MHz": 34.0, "highest_NQR_line_MHz": 7.05}, "Ir": {"Vzz_1e21_V_per_m2": 35.4, "asymmetry": 0.03, "Vzz_axis": "along c", "isotope": "191Ir", "quadrupole_coupling_size_MHz": 699, "highest_NQR_line_MHz": 350}, "In": {"Vzz_1e21_V_per_m2": 15.4, "asymmetry": 0.06, "isotope": "115In", "quadrupole_coupling_size_MHz": 288, "highest_NQR_line_MHz": 48.0}}}, "ground_state": {"method": "r²SCAN", "program": "dft", "energy_above_hull_meV_per_atom": 50, "magnetic_order": "ferrimagnetic", "kind_of_order_is_decided_in_this_method": false}, "notes_on_the_results": {"notes": ["By Löwdin's projections in the DFT code, Ir's d orbitals hold 8.04 electrons, and dxy + dx²−y² − (dxz + dyz)/2 − dz² is −0.01, with z along the axis of Vzz. These counts move charge from anions to cations, so they compare only between sites with like neighbours, and to about 0.03 electron. A positive imbalance makes Vzz more positive, but uneven p orbitals, which aren't counted, often outweigh it.", "The gradient at Ir is less sure than the known error says.", "At La1, La2 and In, a coarser mesh of k-points may change the gradient by up to a quarter, or by 0.04 × 10²¹ V/m² where it is small.", "The gradients are those of the magnetic state, whose order, uneven filling of the orbitals or slight distortion can give a site a gradient or an asymmetry that the structure's symmetry forbids. Where it makes a site's atoms differ, the largest is given. Vzz runs from +8.4 to +10.4 at La1 and from −6.82 to −4.68 at La2. An NQR line leaves out the hyperfine field of that order, which would split it.", "The remaining notes are on the crystal's structure and ground state.", "The magnetic order is undecided, since the lowest states are too close to rank with confidence. DFT often gives a metal weak moments that the real one lacks, so this one's may not be real.", "In its magnetic order, a distortion shifts atoms by up to 0.04 Å, which is averaged out in the structure that is given."]}, "run_times": {"this_property": ["r²SCAN single point with electric field gradients (9 atoms, 1,440 k-points, spin-polarised): 14 min on 16 vCPUs (Intel Xeon).", "r²SCAN single point with electric field gradients on a coarser k-mesh as a check (9 atoms, 660 k-points, spin-polarised): 5.7 min on 16 vCPUs (Intel Xeon).", "r²SCAN single point, 2 runs (9 atoms, 432 k-points, spin-polarised): 1.7 to 2.9 min each on 16 vCPUs (AMD EPYC).", "Together these used 6.5 vCPU-hours."]}}